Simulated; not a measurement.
{"material": "amorphous SiO₂/largely crystalline HfO₂ with an oxide layer of 50% B and 50% Ca, at 10.9×10¹⁴ cations/cm²", "family": "thinner and thicker dipole layers between amorphous silica and largely crystalline hafnia", "design": {"dopant": "B", "codopant": "Ca", "share": 50, "cations": 12}, "added_cations_1e14_per_cm2": {"B": 5.44, "Ca": 5.44}, "method": "Learned potentials made this structure. NEP89 quenched the two films, and PET-MAD relaxed them, and then, with every mass set to 25 u, melted the middle of the stack at 5000 K, held it at 3200 K for 4.5 ps, cooled it to 1400 K in 9 ps and then to 100 K, and relaxed it. r²SCAN at 500 eV (PAW, Γ point, dipole correction) then relaxed it for up to 12 steps, towards 0.12 eV/Å. Atoms tagged 0 stayed where the potentials put them, and those tagged 2 moved as one body. The undoped stacks' and crystalline oxides' values were calculated beforehand in the DFT code, with the same PAW files. A threshold shift is the vacuum step of a blank, which is the same stack with a layer of HfO₂, less this stack's. The blank's layer has as many cations as this one. What HSE06 adds to the blank is taken from a blank with eight. No cell was tested for whether bonds still join the silica to the hafnia.", "check_against_measurements": "At this dose the method failed its check. With La, Al and Y, mean shifts from the blank were 0.37 V off, where predicting no shift gives 0.29, though the three came out in the measured order. From the stack with no layer, which wasn't the check's zero, they were 0.20 V off. The measured values were interpolated or scaled from other doses, and the other elements and quantities are unchecked at this one. No measured shift was compared for B. No measured shift was compared for Ca.", "limits": "There is no silicon channel, gate metal or fixed charge, and the layer was put at the interface by hand. The potentials have no explicit long-range electrostatics. PET-MAD's energies favour large dipoles more than r²SCAN's do, so it probably exaggerates differences between layers. The slab's free faces can set its gap. The melt's height is fixed by an assumed volume for each oxide, which the added thickness mostly repeats.", "note": "This is one small glass. Its step scatters from glass to glass by 0.6 to 1.2 V, depending on the layer, so only the mean of many is a prediction. A state's shares are as the DFT code divides it among the atoms, and another division would give other shares.", "zero_of_the_shifts": "The blank only adds HfO₂ to HfO₂, which should shift nothing, yet its vacuum step lies 0.41 ± 0.05 V from that of the stack with no layer, for an unknown cause. So the zero of these shifts is unsure by about that much, and those from the blank were mostly more negative than the measured ones.", "threshold_shift_of_all_cells_V": {"mean": -0.853, "standard_error": 0.074, "cells": 128, "mean_from_the_stack_with_no_layer": -0.443}, "r2SCAN": {"vacuum_step_hafnia_less_silica_eV": -0.806, "slab_gap_eV": 4.038, "highest_filled_state_shares": {"O": 0.94, "Si": 0.05, "Hf": 0.0, "B": 0.0, "Ca": 0.01}, "lowest_empty_state_shares": {"O": 0.62, "Si": 0.11, "Hf": 0.1, "B": 0.05, "Ca": 0.12}, "threshold_shift_V": -0.922, "largest_force_left_eV_per_angstrom": 0.119, "dopants": {"B": {"effective_coordination_number": 2.95, "oxygen_bond_angstrom": 1.369, "share_of_its_oxygens_on_Si": 0.19, "share_of_its_oxygens_on_Hf": 0.56}, "Ca": {"effective_coordination_number": 4.73, "oxygen_bond_angstrom": 2.35, "share_of_its_oxygens_on_Si": 0.38, "share_of_its_oxygens_on_Hf": 0.55}}, "Si_O_Si_bridges": 43, "oxygens_on_one_Si": 10, "O_O_bonds": 0}, "structure_from_the_learned_potentials": {"cell_angstrom": [10.5, 10.5, 30.0], "elements": "O O O Si O Si Si Si Si O O O Si O O Si O O Si O Si O O Si O Si O Si O Si O O O O O Si O O Si O Si O O O O O O Si O O O O O O O Si O Si Si Si Si O Si O O O O O Si O O O O Hf O Hf Hf O O O O O O O O O Hf Hf O O O Hf O Hf O O O O Hf O Hf O O O Hf O Hf Hf O O O O Hf Hf Hf O Hf Hf O Hf O O O Hf Hf Hf O O O Hf O Hf O O O O O O O O Hf O O O B O O B O Ca O O B B O Ca O O B O O Ca B O O Ca Ca Ca O O O", "tags": "101001111001011111000011000010001111110101010010000100011110101101010100221221221222211121211122222122112111212212211112111122121221112121111222111111111111111111111111111", "positions_angstrom": [[1.564, 8.358, 16.667], [8.64, 5.703, 7.696], [1.808, 9.69, 9.308], [5.654, 4.928, 6.887], [6.681, 10.021, 8.996], [5.471, 0.512, 8.976], [0.279, 4.68, 12.099], [1.888, 7.017, 13.088], [1.667, 4.854, 9.406], [6.353, 4.644, 8.333], [8.553, 8.902, 7.578], [1.241, 3.95, 13.22], [1.719, 0.686, 8.677], [6.37, 10.055, 14.084], [7.544, 6.026, 11.891], [7.503, 9.172, 13.249], [3.229, 0.181, 11.478], [8.799, 9.945, 12.866], [2.967, 1.622, 6.108], [2.766, 3.223, 5.797], [8.082, 9.222, 9.076], [2.188, 3.916, 8.166], [7.565, 7.736, 9.753], [1.087, 2.429, 13.842], [8.873, 7.211, 5.549], [7.969, 4.474, 8.543], [9.904, 9.843, 5.537], [2.728, 4.519, 6.751], [9.242, 4.187, 12.386], [0.227, 0.651, 6.078], [0.451, 7.987, 6.919], [4.494, 1.259, 5.615], [6.473, 3.499, 11.812], [9.233, 9.817, 9.96], [8.309, 4.319, 10.071], [3.14, 8.802, 9.111], [1.705, 1.683, 9.968], [3.035, 5.424, 10.07], [8.563, 2.838, 6.155], [1.24, 1.525, 12.491], [8.208, 5.837, 6.126], [5.472, 1.446, 10.299], [2.876, 1.287, 7.702], [3.692, 2.769, 11.666], [8.455, 3.114, 7.769], [5.592, 3.574, 6.021], [0.641, 6.255, 12.301], [9.53, 8.482, 6.365], [0.432, 0.506, 7.694], [6.58, 5.996, 6.078], [1.726, 0.815, 5.416], [3.506, 8.062, 10.514], [4.114, 5.325, 7.012], [0.811, 6.047, 8.705], [7.326, 1.817, 5.74], [6.798, 7.215, 11.051], [5.409, 6.422, 10.705], [2.529, 1.57, 11.389], [3.831, 6.512, 10.908], [1.43, 6.865, 7.453], [5.312, 2.303, 11.645], [1.761, 5.754, 6.302], [7.813, 4.46, 11.596], [0.76, 4.236, 10.601], [8.563, 4.352, 5.47], [3.368, 6.419, 12.479], [5.712, 1.647, 7.854], [4.279, 9.893, 8.749], [5.797, 2.002, 6.283], [6.481, 8.484, 12.06], [2.737, 7.598, 8.083], [9.898, 2.016, 5.774], [8.246, 3.011, 22.77], [9.72, 10.01, 24.155], [1.229, 8.233, 20.912], [9.722, 3.01, 24.155], [1.883, 8.26, 23.052], [6.947, 8.055, 20.884], [0.516, 4.758, 24.523], [2.996, 6.51, 22.767], [3.76, 2.086, 16.644], [5.717, 6.512, 22.573], [8.575, 1.261, 24.584], [3.324, 4.76, 24.581], [8.244, 6.513, 22.771], [6.813, 6.448, 18.773], [5.753, 3.134, 20.4], [7.509, 7.198, 15.875], [0.515, 8.26, 24.526], [1.636, 9.832, 18.83], [5.716, 10.01, 22.574], [2.937, 8.389, 18.294], [1.248, 3.003, 18.627], [0.587, 6.358, 20.394], [0.47, 3.009, 22.567], [5.764, 1.259, 24.53], [2.998, 3.01, 22.767], [8.576, 8.262, 24.584], [4.47, 3.009, 24.157], [4.537, 9.53, 17.845], [7.133, 1.261, 23.059], [3.323, 1.261, 24.58], [1.742, 1.26, 20.96], [8.375, 8.412, 17.125], [7.135, 4.761, 23.057], [6.795, 9.982, 18.683], [5.475, 6.591, 20.458], [0.57, 10.16, 20.453], [0.467, 10.009, 22.568], [7.028, 4.758, 20.919], [0.468, 6.51, 22.568], [8.576, 4.762, 24.583], [7.93, 8.251, 19.141], [7.131, 8.261, 23.06], [1.885, 4.758, 23.052], [9.736, 1.509, 20.365], [0.246, 2.77, 16.919], [1.306, 6.406, 16.487], [9.796, 4.518, 20.37], [4.467, 10.009, 24.158], [7.847, 7.864, 14.141], [5.556, 7.119, 16.006], [1.781, 4.741, 20.891], [8.226, 4.958, 19.29], [1.884, 1.26, 23.051], [9.72, 6.51, 24.155], [3.965, 7.604, 19.823], [5.765, 4.759, 24.528], [9.32, 6.804, 19.471], [4.468, 6.508, 24.158], [5.719, 3.009, 22.573], [8.161, 1.12, 19.232], [9.304, 9.748, 19.426], [7.212, 3.168, 18.835], [3.322, 8.26, 24.579], [4.624, 4.799, 20.11], [0.515, 1.261, 24.523], [6.906, 1.47, 20.816], [1.506, 6.459, 18.604], [7.752, 5.16, 16.01], [0.663, 2.97, 20.495], [2.995, 10.01, 22.768], [8.244, 10.011, 22.771], [5.763, 8.26, 24.533], [6.255, 0.97, 13.993], [9.292, 1.478, 17.55], [1.553, 1.148, 16.548], [4.665, 6.173, 16.435], [3.515, 6.57, 17.104], [10.48, 9.889, 17.095], [5.44, 1.289, 12.891], [5.634, 1.124, 17.613], [9.044, 5.2, 16.447], [5.624, 10.286, 18.042], [1.861, 8.578, 12.899], [6.546, 3.227, 16.423], [10.394, 2.391, 14.874], [4.3, 2.494, 18.967], [2.611, 1.729, 15.979], [4.808, 4.83, 16.18], [9.799, 6.251, 16.038], [0.101, 9.815, 11.643], [4.462, 1.845, 17.809], [6.708, 1.863, 14.822], [9.397, 4.354, 17.47], [4.181, 9.301, 12.694], [3.214, 4.463, 14.592], [3.009, 4.523, 18.521], [1.617, 4.355, 16.379], [2.55, 2.198, 14.648], [2.017, 6.415, 14.581]]}, "structure_after_r2SCAN": {"cell_angstrom": [10.5, 10.5, 30.0], "elements": "O O O Si O Si Si Si Si O O O Si O O Si O O Si O Si O O Si O Si O Si O Si O O O O O Si O O Si O Si O O O O O O Si O O O O O O O Si O Si Si Si Si O Si O O O O O Si O O O O Hf O Hf Hf O O O O O O O O O Hf Hf O O O Hf O Hf O O O O Hf O Hf O O O Hf O Hf Hf O O O O Hf Hf Hf O Hf Hf O Hf O O O Hf Hf Hf O O O Hf O Hf O O O O O O O O Hf O O O B O O B O Ca O O B B O Ca O O B O O Ca B O O Ca Ca Ca O O O", "tags": "101001111001011111000011000010001111110101010010000100011110101101010100221221221222211121211122222122112111212212211112111122121221112121111222111111111111111111111111111", "positions_angstrom": [[1.492, 8.165, 16.77], [8.64, 5.703, 7.696], [1.802, 9.688, 9.297], [5.654, 4.928, 6.887], [6.681, 10.021, 8.996], [5.464, 0.506, 8.972], [0.256, 4.618, 12.114], [1.851, 6.94, 13.162], [1.646, 4.84, 9.413], [6.353, 4.644, 8.333], [8.553, 8.902, 7.578], [1.197, 3.86, 13.241], [1.719, 0.686, 8.677], [6.28, 9.974, 14.111], [7.5, 5.992, 11.873], [7.404, 9.079, 13.284], [3.173, 0.113, 11.522], [8.692, 9.837, 12.844], [2.967, 1.622, 6.108], [2.766, 3.223, 5.797], [8.082, 9.222, 9.076], [2.188, 3.916, 8.166], [7.542, 7.745, 9.771], [1.014, 2.34, 13.867], [8.873, 7.211, 5.549], [7.969, 4.474, 8.543], [9.904, 9.843, 5.537], [2.728, 4.519, 6.751], [9.208, 4.154, 12.39], [0.227, 0.651, 6.078], [0.451, 7.987, 6.919], [4.494, 1.259, 5.615], [6.45, 3.463, 11.806], [9.238, 9.804, 9.96], [8.3, 4.306, 10.07], [3.129, 8.796, 9.118], [1.722, 1.67, 9.979], [3.0, 5.399, 10.108], [8.563, 2.838, 6.155], [1.184, 1.464, 12.496], [8.208, 5.837, 6.126], [5.413, 1.438, 10.289], [2.876, 1.287, 7.702], [3.66, 2.704, 11.728], [8.455, 3.114, 7.769], [5.592, 3.574, 6.021], [0.623, 6.186, 12.341], [9.53, 8.482, 6.365], [0.432, 0.506, 7.694], [6.58, 5.996, 6.078], [1.726, 0.815, 5.416], [3.442, 8.047, 10.529], [4.114, 5.325, 7.012], [0.811, 6.047, 8.705], [7.326, 1.817, 5.74], [6.754, 7.186, 11.043], [5.362, 6.409, 10.68], [2.499, 1.514, 11.422], [3.789, 6.504, 10.93], [1.43, 6.865, 7.453], [5.286, 2.265, 11.657], [1.761, 5.754, 6.302], [7.788, 4.426, 11.59], [0.731, 4.209, 10.602], [8.563, 4.352, 5.47], [3.346, 6.43, 12.509], [5.712, 1.647, 7.854], [4.279, 9.874, 8.762], [5.797, 2.002, 6.283], [6.394, 8.411, 12.087], [2.737, 7.598, 8.083], [9.898, 2.016, 5.774], [8.163, 2.766, 22.862], [9.637, 9.765, 24.246], [1.165, 7.994, 20.992], [9.638, 2.765, 24.247], [1.799, 8.015, 23.143], [6.869, 7.82, 20.977], [0.432, 4.513, 24.614], [2.912, 6.265, 22.859], [3.671, 1.846, 16.686], [5.633, 6.267, 22.665], [8.491, 1.016, 24.675], [3.24, 4.515, 24.673], [8.161, 6.268, 22.863], [6.734, 6.211, 18.873], [5.682, 2.9, 20.485], [7.479, 7.02, 15.912], [0.432, 8.016, 24.617], [1.536, 9.62, 18.928], [5.632, 9.765, 22.666], [2.853, 8.177, 18.413], [1.14, 2.804, 18.689], [0.507, 6.126, 20.487], [0.386, 2.764, 22.659], [5.68, 1.015, 24.622], [2.914, 2.765, 22.858], [8.492, 8.017, 24.675], [4.386, 2.764, 24.249], [4.43, 9.331, 17.966], [7.05, 1.016, 23.15], [3.239, 1.016, 24.672], [1.656, 1.022, 21.047], [8.292, 8.194, 17.218], [7.051, 4.516, 23.149], [6.702, 9.753, 18.772], [5.404, 6.346, 20.557], [0.478, 9.929, 20.554], [0.383, 9.764, 22.66], [6.954, 4.514, 21.008], [0.384, 6.266, 22.66], [8.493, 4.518, 24.674], [7.842, 8.021, 19.236], [7.048, 8.017, 23.152], [1.802, 4.514, 23.143], [9.657, 1.28, 20.437], [0.144, 2.593, 16.983], [1.224, 6.229, 16.557], [9.723, 4.282, 20.451], [4.383, 9.765, 24.25], [7.74, 7.785, 14.197], [5.532, 6.91, 16.12], [1.705, 4.503, 20.967], [8.156, 4.737, 19.39], [1.8, 1.016, 23.143], [9.637, 6.266, 24.246], [3.89, 7.345, 19.913], [5.681, 4.515, 24.619], [9.235, 6.584, 19.591], [4.384, 6.264, 24.249], [5.636, 2.764, 22.665], [8.074, 0.897, 19.316], [9.214, 9.52, 19.514], [7.14, 2.942, 18.924], [3.239, 8.015, 24.671], [4.543, 4.56, 20.229], [0.432, 1.016, 24.614], [6.83, 1.236, 20.895], [1.403, 6.244, 18.672], [7.672, 4.96, 16.018], [0.592, 2.731, 20.579], [2.911, 9.766, 22.859], [8.16, 9.766, 22.862], [5.68, 8.015, 24.624], [6.191, 0.892, 14.017], [9.22, 1.294, 17.633], [1.44, 0.977, 16.569], [4.615, 5.99, 16.554], [3.45, 6.407, 17.184], [10.416, 9.686, 17.217], [5.462, 1.217, 12.863], [5.55, 0.9, 17.68], [8.947, 5.011, 16.493], [5.534, 10.073, 18.138], [1.778, 8.509, 13.014], [6.465, 3.062, 16.543], [10.321, 2.308, 14.9], [4.226, 2.309, 18.996], [2.511, 1.559, 16.018], [4.735, 4.64, 16.314], [9.71, 6.067, 16.091], [0.04, 9.759, 11.692], [4.375, 1.627, 17.856], [6.596, 1.767, 14.886], [9.288, 4.177, 17.534], [4.096, 9.228, 12.756], [3.156, 4.314, 14.716], [2.922, 4.34, 18.64], [1.552, 4.188, 16.445], [2.458, 2.067, 14.694], [1.97, 6.282, 14.636]]}, "run_times": ["melt and quench of 2 cells with the learned potential PET-MAD, 64 runs (171 atoms): 2,069 to 6,524 s each on 4 vCPUs (AMD EPYC, Intel Xeon).", "r²SCAN relaxation, 128 runs (171 atoms): 123 to 849 s each on 16 vCPUs (AMD EPYC, Intel Xeon).", "HSE06 single point, 4 runs (171 atoms): 473 to 707 s each on 16 vCPUs (AMD EPYC)."]}